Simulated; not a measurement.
{"formula": "Au4GaSn2Sb", "space_group": "P2/m", "property": "Bader charges", "method": {"name": "r²SCAN, with Bader's analysis of the density", "program": "our DFT code", "known_error": "In our tests on over 100 crystals, our DFT code's and VASP's mean charges of an element differed by 0.01 e in the median, and by about 0.3 e at most, in perchlorates, where our DFT code's match a calculation with all the electrons."}, "notes": ["A Bader charge is not an oxidation state: in a salt it's usually smaller, and in an alloy it also counts how the atoms share the space.", "Our own script averages the atoms' charges, and gives any maximum of the density on a bond between two like atoms of a non-metal or metalloid to those atoms.", "Electrons between the atoms, as in an electride, count as an atom's unless the density has a maximum there.", "The values leave out spin–orbit coupling."], "values": {"mean_charges_e": {"Au": -0.69, "Ga": 0.63, "Sn": 0.8, "Sb": 0.56}, "mean_basin_volumes_Å3": {"Au": 24.7, "Ga": 15.2, "Sn": 20.4, "Sb": 21.9}}, "structure": {"cell": {"a": 6.731, "b": 4.148, "c": 6.843, "beta": 112.36}, "sites": [["Au", "2m", 0.241, 0, 0.7559], ["Au", "2n", 0.2303, 0.5, 0.232], ["Ga", "1a", 0, 0, 0], ["Sn", "1f", 0, 0.5, 0.5], ["Sn", "1g", 0.5, 0, 0.5], ["Sb", "1e", 0.5, 0.5, 0]], "relaxed_in": "r²SCAN", "starting_structure": "a calculated one from the Alexandria database"}, "ground_state": {"method": "r²SCAN", "program": "our DFT code", "energy_above_hull_meV_per_atom": 66, "magnetic_order": "none"}, "run_times": {"this_property": ["Our DFT code, r²SCAN single point with Bader charges (8 atoms, 490 k-points): 15 s on 16 vCPUs (AMD EPYC)."]}}